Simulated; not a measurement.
{"formula": "RbKTe5", "space_group": "Cm", "property": "relaxed structure and formation energy", "method": {"name": "r²SCAN+rVV10", "program": "dft"}, "notes": ["A learned potential took the relaxation's first steps, and DFT finished it. No distortion of lower symmetry was looked for, except any that an order of spins or orbitals brings, so the crystal may be unstable against one.", "The values with spin–orbit coupling rest on a further run, with no atom moved. All the others leave it out.", "The hull is built from a list of measured and predicted phases of these elements, in the same method. Most of those were relaxed by a learned potential and then loosely by DFT, which in a few left the potential's cell as it was.", "A label such as Te1 counts that element's sites, in the structure's order.", "The formation energy is relative to bcc Rb, bcc K and trigonal Te.", "Our list of phases has no other structure of this formula, so none was compared."], "caution": "Some of these results are doubtful; see the notes after them.", "structure": {"cell": {"a": 11.378, "b": 9.008, "c": 5.764, "beta": 116.82}, "sites": [["Rb", "2a", 0, 0, 0], ["K", "2a", 0.3683, 0, 0.7104], ["Te", "2a", 0.6852, 0, 0.3556], ["Te", "4b", 0.0904, 0.2571, 0.5968], ["Te", "4b", 0.2802, 0.2533, 0.1196]], "relaxed_in": "r²SCAN+rVV10", "before_relaxation": {"source": "a calculated one from the Open Quantum Materials Database", "space_group": "Cm", "cell": {"a": 11.453, "b": 9.265, "c": 5.921, "beta": 117.86}, "sites": [["Rb", "2a", 0, 0, 0], ["K", "2a", 0.3738, 0, 0.7201], ["Te", "2a", 0.6853, 0, 0.3571], ["Te", "4b", 0.0936, 0.2604, 0.5969], ["Te", "4b", 0.2798, 0.2584, 0.1268]]}}, "values": {"formation_energy_eV_per_atom": -0.631, "energy_above_hull_meV_per_atom": 0, "cohesive_energy_eV_per_atom": 2.67, "band_gap_eV": 0.35, "gap_is_direct": false, "least_direct_gap_eV": 0.56, "density_g_per_cm3": 4.8, "volume_Å3_per_atom": 37.66, "magnetic_order": "none", "formation_energy_with_spin_orbit_eV_per_atom": -0.627, "band_gap_with_spin_orbit_eV": 0.31, "least_direct_gap_with_spin_orbit_eV": 0.53, "dimensions_of_bonding": 3, "is_polar": true, "nearest_neighbours_Å": {"Te–Te": 2.81, "K–Te": 3.62, "Rb–Te": 3.64}, "neighbours": {"Rb": "9 Te at 3.64 to 3.88 Å", "K": "9 Te (2 at 3.62, 4 at 3.73 and 3 at 3.84 Å)", "Te1": "4 Te (2 at 3.04 and 2 at 3.05 Å), 1 Rb at 3.82 Å and 1 K at 3.84 Å", "Te2": "3 Te (1 at 2.81, 1 at 3.04 and 1 at 3.36 Å), 2 K at 3.62 and 3.73 Å and 2 Rb at 3.74 and 3.88 Å", "Te3": "3 Te (1 at 2.81, 1 at 3.05 and 1 at 3.36 Å), 2 Rb at 3.64 and 3.72 Å and 2 K at 3.73 and 3.84 Å"}, "lowest_mixture_of_other_formulas": [{"formula": "K2Te5", "space_group": "C2/m", "share_of_atoms": 0.5, "formation_energy_eV_per_atom": -0.619, "structure_is_by_analogy": true}, {"formula": "Rb2Te5", "space_group": "C2/m", "share_of_atoms": 0.5, "formation_energy_eV_per_atom": -0.642, "structure_is_from": "the Materials Project"}], "energy_above_that_mixture_meV_per_atom": 0}, "notes_on_the_results": {"notes": ["With a gap as narrow as this crystal's, r²SCAN+rVV10 can put the wrong valley lowest, as it does in Ge.", "The relaxed crystal is itself among the listed phases, one from OQMD.", "No moments survive from a start with parallel spins.", "The band gap is indirect, from Γ to a point near k = (0, 0.45, 0.5). The least direct gap lies at Γ. Here k is in the reciprocal axes of the conventional cell.", "In r²SCAN+rVV10, a gap as narrow as this crystal's is often half the real one, or less."], "on_the_method": {"known_error": "On compounds with a large volume per atom in our tests, it missed measured formation enthalpies by 0.06 eV per atom and volumes by 1.7% on average. Its competing phases and elements may have used any of our builds. Put on one zero, their energies agreed within 0.13 meV per atom in nine of ten, but about one magnetic run in fifty ended in another state."}}, "run_times": {"relaxation_and_ground_state": ["The learned potential PET-MAD, first guess at the structure, which DFT may not use (7 atoms): 11 s on 4 vCPUs (Intel Xeon).", "r²SCAN+rVV10 single point, 2 runs (7 atoms): 11 s (36 k-points, spin-polarised) and 15 s (45 k-points) on 4 vCPUs.", "r²SCAN+rVV10 relaxation, 2 runs (7 atoms): 23 s (175 k-points, 7 steps) and 29 s (75 k-points, 8 steps) on 16 vCPUs.", "r²SCAN+rVV10 single point with band energies (7 atoms, 96 k-points, bands at 173 k-points): 9 s on 16 vCPUs (AMD EPYC).", "r²SCAN+rVV10 single point with band energies, 2 runs (7 atoms, 96 k-points): 28 s (bands at 8 k-points) and 37 s (bands at 35 k-points) on 4 vCPUs (Intel Xeon).", "r²SCAN+rVV10+SOC single point with band energies (7 atoms, 45 k-points, bands at 12 k-points): 12 s on 16 vCPUs (AMD EPYC).", "Together these used 26 vCPU-minutes."]}}